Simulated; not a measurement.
{"series": "Ions by the loss of X from AlFX2, in the gas", "what_changes": "the ligand X", "about": "These values are gathered from the members' own records, and the series may have further members that aren't given here. A pair of members is compared in the methods that have both. The methods disagree on it if two put it in opposite orders, each by more than any stated margin, and it's otherwise too close to tell if one is within that margin. Signs are counted likewise. A percentage is null where the mean size is within the margin. Agreement between methods doesn't show that they're right.", "quantities": [{"quantity": "the threshold at 0 K of dissociative attachment, with the electron on what is lost, in eV", "methods_and_checks": ["A threshold is the least energy that an electron has to bring for the parts at rest, with no barrier or resonance calculated, and a negative one means that the step gives out energy. Single points in PySCF, in a triple-zeta basis with diffuse functions (quadruple zeta for CCSD(T)), on ωB97X-D3(BJ) structures, with a shared spin–orbit shift and, unless the value is vertical, zero-point energy. A member may never have been made. Each ion has the lowest form that any start reached. Other isomers weren't searched for, and may lie lower. Thresholds of attachment aren't checked against measurements."], "members": [{"member": "e⁻ + AlH2F → AlHF + H⁻ (X = H)", "ωB97M-V": 2.87, "PBE0-D3(BJ)": 2.79, "r²SCAN-D4": 2.72, "B2GP-PLYP-D3(BJ)": 3.0, "CCSD(T)": 2.88}, {"member": "e⁻ + AlMe2F → AlMeF + CH3⁻ (X = Me)", "ωB97M-V": 3.6, "PBE0-D3(BJ)": 3.49, "r²SCAN-D4": 3.41, "B2GP-PLYP-D3(BJ)": 3.53, "CCSD(T)": 3.51}, {"member": "e⁻ + AlFCl2 → AlFCl + Cl⁻ (X = Cl)", "ωB97M-V": 1.44, "PBE0-D3(BJ)": 1.31, "r²SCAN-D4": 1.32, "B2GP-PLYP-D3(BJ)": 1.39, "CCSD(T)": 1.46}, {"member": "e⁻ + AlFBr2 → AlFBr + Br⁻ (X = Br)", "ωB97M-V": 0.98, "PBE0-D3(BJ)": 0.87, "r²SCAN-D4": 0.85, "B2GP-PLYP-D3(BJ)": 0.95, "CCSD(T)": 0.98}, {"member": "e⁻ + AlFI2 → AlFI + I⁻ (X = I)", "ωB97M-V": 0.45, "PBE0-D3(BJ)": 0.37, "r²SCAN-D4": 0.32, "B2GP-PLYP-D3(BJ)": 0.47, "CCSD(T)": 0.44}, {"member": "e⁻ + AlF(NH2)2 → AlF(NH2) + NH2⁻ (X = NH2, amido)", "ωB97M-V": 4.02, "PBE0-D3(BJ)": 3.85, "r²SCAN-D4": 3.8, "B2GP-PLYP-D3(BJ)": 3.91, "CCSD(T)": 3.89}, {"member": "e⁻ + AlF(OH)2 → AlF(OH) + OH⁻ (X = OH, hydroxo)", "ωB97M-V": 3.82, "PBE0-D3(BJ)": 3.66, "r²SCAN-D4": 3.65, "B2GP-PLYP-D3(BJ)": 3.72, "CCSD(T)": 3.75}], "agreement": {"margin": 0.05, "all methods": {"on_each_member's_sign": {"agree": 7, "disagree": 0}, "on_each_pair's_order": {"agree": 21, "disagree": 0}}, "PBE0-D3(BJ) against ωB97M-V": {"on_each_member's_sign": {"agree": 7, "disagree": 0}, "on_each_pair's_order": {"agree": 21, "disagree": 0}, "mean_difference": -0.12, "mean_absolute_difference_as_percent_of_the_mean_size": 4.9, "mean_absolute_difference_in_changes_between_members_as_percent_of_their_mean_size": 2.4}, "r²SCAN-D4 against ωB97M-V": {"on_each_member's_sign": {"agree": 7, "disagree": 0}, "on_each_pair's_order": {"agree": 21, "disagree": 0}, "mean_difference": -0.159, "mean_absolute_difference_as_percent_of_the_mean_size": 6.5, "mean_absolute_difference_in_changes_between_members_as_percent_of_their_mean_size": 2.5}, "B2GP-PLYP-D3(BJ) against ωB97M-V": {"on_each_member's_sign": {"agree": 7, "disagree": 0}, "on_each_pair's_order": {"agree": 21, "disagree": 0}, "mean_difference": -0.03, "mean_absolute_difference_as_percent_of_the_mean_size": 3.0, "mean_absolute_difference_in_changes_between_members_as_percent_of_their_mean_size": 5.4}, "CCSD(T) against ωB97M-V": {"on_each_member's_sign": {"agree": 7, "disagree": 0}, "on_each_pair's_order": {"agree": 21, "disagree": 0}, "mean_difference": -0.0386, "mean_absolute_difference_as_percent_of_the_mean_size": 1.9, "mean_absolute_difference_in_changes_between_members_as_percent_of_their_mean_size": 3.9}}}, {"quantity": "the threshold at 0 K of dissociative ionisation, in eV", "methods_and_checks": ["A threshold is the least energy that an electron has to bring for the parts at rest, with no barrier or resonance calculated, and a negative one means that the step gives out energy. Single points in PySCF, in a triple-zeta basis with diffuse functions (quadruple zeta for CCSD(T)), on ωB97X-D3(BJ) structures, with a shared spin–orbit shift and, unless the value is vertical, zero-point energy. A member may never have been made. Each ion has the lowest form that any start reached. Other isomers weren't searched for, and may lie lower. The check that follows covers only the members that are marked as within it. On 16 measured thresholds of dissociative ionisation (of halomethanes, three hydrides and three carbonyls), ωB97M-V is off by a mean of 0.25 eV (2.1%), which passes the limit of 3% that was set beforehand, as do its trends."], "members": [{"member": "e⁻ + AlH2F → AlHF⁺ + H + 2 e⁻ (X = H)", "ωB97M-V": 11.26, "PBE0-D3(BJ)": 11.24, "r²SCAN-D4": 11.31, "B2GP-PLYP-D3(BJ)": 11.23, "CCSD(T)": 11.31}, {"member": "e⁻ + AlFCl2 → AlFCl⁺ + Cl + 2 e⁻ (X = Cl)", "ωB97M-V": 13.14, "PBE0-D3(BJ)": 13.15, "r²SCAN-D4": 13.23, "B2GP-PLYP-D3(BJ)": 13.1, "CCSD(T)": 13.17}, {"member": "e⁻ + AlFBr2 → AlFBr⁺ + Br + 2 e⁻ (X = Br)", "ωB97M-V": 12.17, "PBE0-D3(BJ)": 12.27, "r²SCAN-D4": 12.35, "B2GP-PLYP-D3(BJ)": 12.2, "CCSD(T)": 12.25}, {"member": "e⁻ + AlFI2 → AlFI⁺ + I + 2 e⁻ (X = I)", "ωB97M-V": 11.07, "PBE0-D3(BJ)": 11.21, "r²SCAN-D4": 11.22, "B2GP-PLYP-D3(BJ)": 11.1, "CCSD(T)": 11.12}, {"member": "e⁻ + AlF(NH2)2 → AlF(NH2)⁺ + NH2 + 2 e⁻ (X = NH2, amido)", "ωB97M-V": 12.15, "PBE0-D3(BJ)": 12.09, "r²SCAN-D4": 12.07, "B2GP-PLYP-D3(BJ)": 12.14, "CCSD(T)": 12.2}, {"member": "e⁻ + AlF(OH)2 → AlF(OH)⁺ + OH + 2 e⁻ (X = OH, hydroxo)", "ωB97M-V": 13.35, "PBE0-D3(BJ)": 13.29, "r²SCAN-D4": 13.34, "B2GP-PLYP-D3(BJ)": 13.37, "CCSD(T)": 13.44}], "agreement": {"margin": 0.05, "all methods": {"on_each_member's_sign": {"agree": 6, "disagree": 0}, "on_each_pair's_order": {"agree": 13, "disagree": 0, "too_close_to_tell": 2}}, "PBE0-D3(BJ) against ωB97M-V": {"on_each_member's_sign": {"agree": 6, "disagree": 0}, "on_each_pair's_order": {"agree": 13, "disagree": 0, "too_close_to_tell": 2}, "mean_difference": 0.0183, "mean_absolute_difference_as_percent_of_the_mean_size": 0.5, "mean_absolute_difference_in_changes_between_members_as_percent_of_their_mean_size": 8.9}, "r²SCAN-D4 against ωB97M-V": {"on_each_member's_sign": {"agree": 6, "disagree": 0}, "on_each_pair's_order": {"agree": 14, "disagree": 0, "too_close_to_tell": 1}, "mean_difference": 0.0633, "mean_absolute_difference_as_percent_of_the_mean_size": 0.8, "mean_absolute_difference_in_changes_between_members_as_percent_of_their_mean_size": 10.7}, "B2GP-PLYP-D3(BJ) against ωB97M-V": {"on_each_member's_sign": {"agree": 6, "disagree": 0}, "on_each_pair's_order": {"agree": 14, "disagree": 0, "too_close_to_tell": 1}, "mean_difference": 0.0, "mean_absolute_difference_as_percent_of_the_mean_size": 0.2, "mean_absolute_difference_in_changes_between_members_as_percent_of_their_mean_size": 3.3}, "CCSD(T) against ωB97M-V": {"on_each_member's_sign": {"agree": 6, "disagree": 0}, "on_each_pair's_order": {"agree": 14, "disagree": 0, "too_close_to_tell": 1}, "mean_difference": 0.0583, "mean_absolute_difference_as_percent_of_the_mean_size": 0.5, "mean_absolute_difference_in_changes_between_members_as_percent_of_their_mean_size": 2.3}}}, {"quantity": "the threshold at 0 K of dissociative attachment, with the electron on what remains, in eV", "methods_and_checks": ["A threshold is the least energy that an electron has to bring for the parts at rest, with no barrier or resonance calculated, and a negative one means that the step gives out energy. Single points in PySCF, in a triple-zeta basis with diffuse functions (quadruple zeta for CCSD(T)), on ωB97X-D3(BJ) structures, with a shared spin–orbit shift and, unless the value is vertical, zero-point energy. A member may never have been made. Each ion has the lowest form that any start reached. Other isomers weren't searched for, and may lie lower. Thresholds of attachment aren't checked against measurements."], "members": [{"member": "e⁻ + AlH2F → AlHF⁻ + H (X = H)", "ωB97M-V": 2.26, "PBE0-D3(BJ)": 2.14, "r²SCAN-D4": 2.26, "B2GP-PLYP-D3(BJ)": 2.31, "CCSD(T)": 2.26}, {"member": "e⁻ + AlFCl2 → AlFCl⁻ + Cl (X = Cl)", "ωB97M-V": 2.75, "PBE0-D3(BJ)": 2.74, "r²SCAN-D4": 2.93, "B2GP-PLYP-D3(BJ)": 2.81, "CCSD(T)": 2.78}, {"member": "e⁻ + AlFBr2 → AlFBr⁻ + Br (X = Br)", "ωB97M-V": 1.83, "PBE0-D3(BJ)": 1.94, "r²SCAN-D4": 2.12, "B2GP-PLYP-D3(BJ)": 1.99, "CCSD(T)": 1.93}, {"member": "e⁻ + AlFI2 → AlFI⁻ + I (X = I)", "ωB97M-V": 0.85, "PBE0-D3(BJ)": 1.03, "r²SCAN-D4": 1.13, "B2GP-PLYP-D3(BJ)": 1.07, "CCSD(T)": 0.95}, {"member": "e⁻ + AlF(NH2)2 → AlF(NH2)⁻ + NH2 (X = NH2, amido)", "ωB97M-V": 3.15, "PBE0-D3(BJ)": 3.04, "r²SCAN-D4": 3.07, "B2GP-PLYP-D3(BJ)": 3.2, "CCSD(T)": 3.13}, {"member": "e⁻ + AlF(OH)2 → AlF(OH)⁻ + OH (X = OH, hydroxo)", "ωB97M-V": 3.77, "PBE0-D3(BJ)": 3.66, "r²SCAN-D4": 3.79, "B2GP-PLYP-D3(BJ)": 3.88, "CCSD(T)": 3.83}], "agreement": {"margin": 0.05, "all methods": {"on_each_member's_sign": {"agree": 6, "disagree": 0}, "on_each_pair's_order": {"agree": 15, "disagree": 0}}, "PBE0-D3(BJ) against ωB97M-V": {"on_each_member's_sign": {"agree": 6, "disagree": 0}, "on_each_pair's_order": {"agree": 15, "disagree": 0}, "mean_difference": -0.01, "mean_absolute_difference_as_percent_of_the_mean_size": 4.4, "mean_absolute_difference_in_changes_between_members_as_percent_of_their_mean_size": 11.9}, "r²SCAN-D4 against ωB97M-V": {"on_each_member's_sign": {"agree": 6, "disagree": 0}, "on_each_pair's_order": {"agree": 15, "disagree": 0}, "mean_difference": 0.115, "mean_absolute_difference_as_percent_of_the_mean_size": 5.8, "mean_absolute_difference_in_changes_between_members_as_percent_of_their_mean_size": 15.0}, "B2GP-PLYP-D3(BJ) against ωB97M-V": {"on_each_member's_sign": {"agree": 6, "disagree": 0}, "on_each_pair's_order": {"agree": 15, "disagree": 0}, "mean_difference": 0.108, "mean_absolute_difference_as_percent_of_the_mean_size": 4.4, "mean_absolute_difference_in_changes_between_members_as_percent_of_their_mean_size": 6.5}, "CCSD(T) against ωB97M-V": {"on_each_member's_sign": {"agree": 6, "disagree": 0}, "on_each_pair's_order": {"agree": 15, "disagree": 0}, "mean_difference": 0.045, "mean_absolute_difference_as_percent_of_the_mean_size": 2.1, "mean_absolute_difference_in_changes_between_members_as_percent_of_their_mean_size": 4.9}}}]}